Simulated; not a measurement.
{"formula": "YTiSbO6", "space_group": "P-31c", "property": "electronic permittivity and Born charges", "method": {"name": "HSE06 perturbation theory, with the ions held, on the structure from r²SCAN", "program": "dft", "known_error": "In our tests of HSE06 on 19 crystals without moments, the electronic permittivity was typically 2% from the measured one, and at worst 35% too low."}, "notes": ["The indices and the reflectance, at normal incidence, hold well below the gap and above the vibrations, and the polarisability is by Clausius and Mossotti's relation. A single permittivity is a mean over directions, and the single index and the reflectance follow from the mean electronic permittivity. The principal indices are listed lowest first, and the birefringence is their spread.", "Tensors have x along a and y in the plane of a and b, and a Born tensor is that of the atom at its site's listed position, with a row for each direction of the field.", "The structure's stability wasn't tested in HSE06.", "The values leave out spin–orbit coupling.", "The remaining notes are on the crystal's structure and ground state.", "In a wide-gap oxide of Ti, V, Nb, Ta, Mo or W, the gap in r²SCAN is typically 0 to 15% below the measured edge of absorption, by our tests."], "values": {"electronic_permittivity": 4.01, "refractive_index": 2.0, "principal_refractive_indices": [1.873, 2.065, 2.065], "birefringence": 0.192, "reflectance_below_the_gap": 0.112, "electronic_polarisability_Å3_per_formula_unit": 13.5, "electronic_permittivity_tensor": [[4.26, 0, 0], [0, 4.26, 0], [0, 0, 3.51]], "born_charges_e": [{"site": "Y", "mean": 4.3, "tensor": [[4.02, 0.16, 0], [-0.16, 4.02, 0], [0, 0, 4.85]]}, {"site": "Ti", "mean": 5.17, "tensor": [[5.87, 0, 0], [0, 5.87, 0], [0, 0, 3.76]]}, {"site": "Sb", "mean": 4.63, "tensor": [[5.36, 0, 0], [0, 5.36, 0], [0, 0, 3.16]]}, {"site": "O", "mean": -2.35, "tensor": [[-2.51, -0.47, 0.09], [-0.53, -2.58, -0.84], [0.2, -0.88, -1.96]]}]}, "structure": {"cell": {"a": 5.17, "c": 9.718}, "sites": [["Y", "2b", 0, 0, 0], ["Ti", "2c", "1/3", "2/3", 0.25], ["Sb", "2d", "2/3", "1/3", 0.25], ["O", "12i", 0.002, 0.3626, 0.1392]], "relaxed_in": "r²SCAN", "starting_structure": "a calculated one from the Alexandria database"}, "ground_state": {"method": "r²SCAN", "program": "dft", "energy_above_hull_meV_per_atom": 20, "magnetic_order": "none"}, "run_times": {"this_property": ["HSE06 single point (18 atoms, 12 k-points): 6 s on 16 vCPUs (AMD EPYC).", "HSE06 DFPT permittivity and Born charges with their ground state (18 atoms, 12 k-points, further k-points of its own for the field's response): 48 s on 16 vCPUs (AMD EPYC).", "Together these used 14 vCPU-minutes."]}}